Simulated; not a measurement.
{"formula": "Sc3Rh2Ga3Ge", "space_group": "P-62m", "property": "plasma frequency and Fermi velocity", "method": {"name": "r²SCAN", "program": "The DFT code and BoltzTraP2 26.3.1", "known_error": "In our tests on 28 metals, its plasma frequencies missed the measured ones by 13% in the median and were mostly too high, most of all in the magnets Fe and FeSn, at 1.7 and 2.6 times the measured."}, "notes": ["BoltzTraP2 interpolated the bands from 760 irreducible k-points. The sums over the Fermi surface are at 300 K, without spin–orbit coupling. The plasma frequency is Drude's, unscreened. All electrons are taken to have one mean free path λ, which isn't calculated. Correlations that make electrons heavier are left out."], "structure": {"cell": {"a": 7.097, "c": 3.551}, "sites": [["Sc", "3f", 0.394, 0, 0], ["Rh", "2d", "1/3", "2/3", 0.5], ["Ga", "3g", 0.7228, 0, 0.5], ["Ge", "1a", 0, 0, 0]], "relaxed_in": "r²SCAN", "starting_structure": "a calculated one from the Open Quantum Materials Database"}, "values": {"plasma_frequency_eV": 3.55, "rms_fermi_velocity_1e5_m_per_s": 3.97, "resistivity_times_mean_free_path_1e-16_ohm_m2": 16.6, "lowest_plasma_frequency_eV": 3.39, "highest_plasma_frequency_eV": 3.84, "resistivity_times_mean_free_path_along_best_axis_1e-16_ohm_m2": 16.3, "resistivity_times_mean_free_path_along_worst_axis_1e-16_ohm_m2": 16.7}, "ground_state": {"method": "r²SCAN", "program": "dft", "energy_above_hull_meV_per_atom": 131, "magnetic_order": "none"}, "notes_on_the_results": {"notes": ["The plasma frequency is 3.39 eV in the ab plane and 3.84 along c, with a root mean square of 3.55. On their own k-mesh, these sums have 0.53 states per eV and atom at the Fermi level.", "The resistivity times λ is 16.7 × 10⁻¹⁶ Ω m² in the ab plane and 16.3 along c, with a harmonic mean of 16.6."]}, "run_times": {"this_property": ["r²SCAN single point with band energies (9 atoms, 396 k-points, bands at 56 k-points): 22 s on 4 vCPUs (Intel Xeon).", "r²SCAN single point with band energies, 6 runs (9 atoms, 396 k-points): from 10 s (bands at 140 k-points) to 73 s (bands at 320 k-points) on 16 vCPUs, summing to 3.3 min.", "BoltzTraP2, band interpolation and Boltzmann transport, 4 runs (9 atoms): from 3 s (6 bands, 56 irreducible k-points) to 8 s (7 bands, 760 irreducible k-points) on 4 vCPUs (Intel Xeon), summing to 20 s.", "Together these used 55 vCPU-minutes."]}}